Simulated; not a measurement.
{"formula": "KHgF3", "space_group": "Pm-3m", "property": "relaxed structure and formation energy", "method": {"name": "r²SCAN", "program": "our DFT code", "known_error": "On oxides and halides in our tests, it missed measured formation enthalpies by 0.07 eV per atom and volumes by 1% on average. Its competing phases and elements may have used one too. Put on one zero, their energies agreed within 0.13 meV per atom in nine of ten, but about one magnetic run in fifty ended in another state."}, "notes": ["A learned potential took the relaxation's first steps, and DFT finished it. No distortion of lower symmetry was looked for, except any that an order of spins or orbitals brings, so the crystal may be unstable against one.", "The values with spin–orbit coupling rest on a further run, with no atom moved. All the others leave it out. In our tests on six compounds, our DFT code and VASP differed by 0.01 eV per atom on average in the coupling's effect on the formation energy.", "The hull is built from a list of measured and predicted phases of these elements, in the same method. Most of those were relaxed by a learned potential and then loosely by DFT, which in a few left the potential's cell as it was.", "The formation energy is relative to bcc K, solid Hg and F₂ molecules.", "A real form can lie above another if it is made at high pressure or temperature. DFT can also misrank two forms, as r²SCAN puts rutile above anatase, and hcp Co above bcc.", "With spin–orbit coupling a gap in r²SCAN is usually too narrow, so it needn't be nearer the real one than the gap without."], "values": {"formation_energy_eV_per_atom": -2.121, "energy_above_hull_meV_per_atom": 57, "cohesive_energy_eV_per_atom": 2.91, "band_gap_eV": 1.08, "gap_is_direct": false, "least_direct_gap_eV": 3.85, "density_g_per_cm3": 5.34, "volume_Å3_per_atom": 18.45, "magnetic_order": "none", "formation_energy_with_spin_orbit_eV_per_atom": -2.109, "band_gap_with_spin_orbit_eV": 0.96, "least_direct_gap_with_spin_orbit_eV": 3.84, "dimensions_of_bonding": 3, "is_polar": false, "nearest_neighbours_Å": {"Hg–F": 2.26, "K–F": 3.19}, "neighbours": {"K": "12 F at 3.19 Å [KF₁₂ cuboctahedron]", "Hg": "6 F at 2.26 Å [HgF₆ octahedron]", "F": "2 Hg at 2.26 Å (180° apart) and 4 K at 3.19 Å"}, "shortest_distances_of_other_pairs_Å": {"K–Hg": 3.91}, "lowest_mixture_of_other_formulas": [{"formula": "K2HgF4", "space_group": "Pbam", "share_of_atoms": 0.7, "formation_energy_eV_per_atom": -2.409, "structure_is_by_analogy": true}, {"formula": "HgF2", "space_group": "Fm-3m", "share_of_atoms": 0.3, "formation_energy_eV_per_atom": -1.614, "structure_is_from": "the Materials Project"}], "energy_above_that_mixture_meV_per_atom": 50}, "measured": ["Measured on KHgF3 (Cmmm): volume 17.15 Å³/atom (diffraction)."], "structure": {"cell": {"a": 4.518}, "sites": [["K", "1a", 0, 0, 0], ["Hg", "1b", 0.5, 0.5, 0.5], ["F", "3c", 0, 0.5, 0.5]], "relaxed_in": "r²SCAN", "before_relaxation": {"source": "a calculated one from the Materials Project", "space_group": "Pm-3m", "cell": {"a": 4.53}, "sites": [["K", "1a", 0, 0, 0], ["Hg", "1b", 0.5, 0.5, 0.5], ["F", "3c", 0, 0.5, 0.5]]}}, "notes_on_the_results": {"notes": ["Through its 6 F, Hg shares corners with 6 Hg (Hg–F–Hg 180°). That count leaves out K.", "The crystal lies 57 meV per atom above another structure of this formula, one from Alexandria in space group Pmma. That structure has a formation energy of −2.177 eV per atom and 16.5 Å³ per atom, and is listed with 10 atoms in its primitive cell. On its own mesh of k-points, that structure's gap is 2.3 eV in r²SCAN.", "The relaxed crystal is itself among the listed phases, one from the Materials Project, and the Materials Project or the COD lists a sample in its space group.", "No moments survive from a start with parallel spins.", "The band gap is indirect, from R to Γ. The least direct gap lies at Γ.", "At its size, the gap in r²SCAN is typically 20 to 40% too narrow, by our tests, and can be under half the real one."]}, "run_times": {"relaxation_and_ground_state": ["Our DFT code, r²SCAN single point, 2 runs (5 atoms): 6 s (5×5×5 k-mesh, spin-polarised) and 6 s (54 k-points) on 4 vCPUs (AMD EPYC).", "Our DFT code, r²SCAN relaxation, 2 runs (5 atoms): 6 s (5×5×5 k-mesh, 5 steps) and 7 s (500 k-points, 2 steps) on 4 vCPUs (AMD EPYC).", "Our DFT code, r²SCAN single point with band energies, 3 runs (5 atoms, 5×5×5 k-mesh): from 4 s (bands at 12 k-points) to 8 s (bands at 52 k-points) on 4 vCPUs (AMD EPYC), summing to 18 s.", "Our DFT code, r²SCAN+SOC single point with band energies (5 atoms, 54 k-points, bands at 9 k-points): 8 s on 4 vCPUs (AMD EPYC).", "Our DFT code, r²SCAN+SOC single point with band energies (5 atoms, 54 k-points, with a search for the band edges over many further k-points): 5 s on 16 vCPUs (AMD EPYC).", "Together these used 4.7 vCPU-minutes."]}}